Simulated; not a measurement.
{"formula": "MnNbVO6", "space_group": "Cm", "property": "electric field gradients and quadrupole couplings", "method": {"name": "r²SCAN+U (U = 1.7 eV on Mn and 1 eV on V)", "program": "dft", "known_error": "In our tests on 74 crystals, none a known magnet or with a U, 83 quadrupole couplings lay typically 10% from the measured ones, but small ones can be far off, and in four salts with nearly degenerate d orbitals Fe's Mössbauer splittings were mostly 1.6 to 3 times too large."}, "notes": ["The gradients are for atoms at rest. Vzz is the tensor's principal value of largest size. A coupling is the size of eQVzz/h, for the isotope's tabulated quadrupole moment Q (Stone, IAEA, INDC(NDS)-0833, 2021). A site's number counts its element's sites in the structure's order.", "The gradients are those of the magnetic state, whose order, uneven filling of the orbitals or slight distortion can give a site a gradient or an asymmetry that the structure's symmetry forbids. Where it makes a site's atoms differ, the largest is given. An NQR line leaves out the hyperfine field of that order, which would split it.", "The remaining notes are on the crystal's structure and ground state.", "In our tests on oxides of divalent Mn or Ni, the gap in r²SCAN with a U was mostly too narrow, by up to 1.8 eV.", "r²SCAN+U can choose the wrong magnetic order, or give one to a crystal that really has none."], "caution": "Some of these results are doubtful; see the notes after them.", "structure": {"cell": {"a": 9.576, "b": 3.645, "c": 6.77, "beta": 114.39}, "sites": [["Mn", "2a", 0, 0, 0], ["Nb", "2a", 0.1835, 0, 0.6362], ["V", "2a", 0.8145, 0, 0.3481], ["O", "2a", 0.0184, 0, 0.7059], ["O", "2a", 0.3053, 0, 0.4169], ["O", "2a", 0.3506, 0, 0.8943], ["O", "2a", 0.663, 0, 0.1104], ["O", "2a", 0.6942, 0, 0.5458], ["O", "2a", 0.9713, 0, 0.2912]], "relaxed_in": "r²SCAN+U (U = 1.7 eV on Mn and 1 eV on V)", "starting_structure": "a calculated one from the Open Quantum Materials Database"}, "values": {"sites": {"Mn": {"Vzz_1e21_V_per_m2": -5.91, "asymmetry": 0.95, "isotope": "55Mn", "quadrupole_coupling_size_MHz": 47.2, "highest_NQR_line_MHz": 12.6}, "Nb": {"Vzz_1e21_V_per_m2": 7.27, "asymmetry": 0.05, "Vzz_axis": "at 28° to its shortest bond (to O)", "isotope": "93Nb", "quadrupole_coupling_size_MHz": 56.2, "highest_NQR_line_MHz": 9.37}, "V": {"Vzz_1e21_V_per_m2": -3.84, "asymmetry": 0.83, "isotope": "51V", "quadrupole_coupling_size_MHz": 4.83, "highest_NQR_line_MHz": 0.958}, "O1": {"Vzz_1e21_V_per_m2": -1.79, "asymmetry": 0.97, "isotope": "17O", "quadrupole_coupling_size_MHz": 1.11, "highest_NQR_line_MHz": 0.294}, "O2": {"Vzz_1e21_V_per_m2": 6.06, "asymmetry": 0.46, "isotope": "17O", "quadrupole_coupling_size_MHz": 3.75, "highest_NQR_line_MHz": 1.08}, "O3": {"Vzz_1e21_V_per_m2": 3.63, "asymmetry": 0.4, "isotope": "17O", "quadrupole_coupling_size_MHz": 2.25, "highest_NQR_line_MHz": 0.655}, "O4": {"Vzz_1e21_V_per_m2": -2.31, "asymmetry": 0.65, "isotope": "17O", "quadrupole_coupling_size_MHz": 1.43, "highest_NQR_line_MHz": 0.401}, "O5": {"Vzz_1e21_V_per_m2": -3.14, "asymmetry": 0.62, "isotope": "17O", "quadrupole_coupling_size_MHz": 1.94, "highest_NQR_line_MHz": 0.547}, "O6": {"Vzz_1e21_V_per_m2": -1.64, "asymmetry": 0.88, "isotope": "17O", "quadrupole_coupling_size_MHz": 1.01, "highest_NQR_line_MHz": 0.274}}}, "ground_state": {"method": "r²SCAN+U", "program": "dft", "energy_above_hull_meV_per_atom": 36, "magnetic_order": "antiferromagnetic"}, "notes_on_the_results": {"notes": ["By Löwdin's projections, Nb's d orbitals hold 3.09 electrons, and dxy + dx²−y² − (dxz + dyz)/2 − dz² is +0.01, with z along the axis of Vzz. These counts move charge from anions to cations, so they compare only between sites with like neighbours, and to about 0.03 electron. A positive imbalance makes Vzz more positive, but uneven p orbitals, which aren't counted, often outweigh it.", "Where the asymmetry is near 1, Vzz's sign and axis say little."]}, "run_times": {"this_property": ["r²SCAN+U single point with electric field gradients (18 atoms, 200 k-points, spin-polarised): 26 s on 16 vCPUs (AMD EPYC).", "r²SCAN+U single point (18 atoms, 200 k-points, spin-polarised): 42 s on 16 vCPUs (AMD EPYC).", "Together these used 18 vCPU-minutes."]}}